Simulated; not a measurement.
{"formula": "NaIO3", "space_group": "P6_3", "property": "band gap", "method": {"name": "HSE06, without phonons or spin–orbit coupling, but for the values that name the coupling", "program": "dft", "known_error": "In our tests on crystals other than halides to which it gave 4 to 6 eV, HSE06 missed 14 measured band gaps by 0.4 eV on average, nearly always too narrow, and 28 edges of absorption by as much, either way."}, "notes": ["HSE06's band edges were sought on its k-mesh, at points where the ground state's bands lie at or near their edges, and where its own levels pointed to a narrower gap. So a place that symmetry doesn't fix is usually taken from those bands, and is only rough.", "The change that spin–orbit coupling makes to the gap is from HSE06 made self-consistent with it.", "Coordinates of k are in the reciprocal axes of the conventional cell."], "structure": {"cell": {"a": 5.8, "c": 5.698}, "sites": [["Na", "2a", 0, 0, 0], ["I", "2b", "1/3", "2/3", 0.1113], ["O", "6c", 0.0991, 0.7394, 0.2545]], "relaxed_in": "r²SCAN", "starting_structure": "a calculated one from the Alexandria database"}, "values": {"band_gap_eV": 5.46, "gap_type": "indirect", "valence_top_at": "Γ", "conduction_bottom_at": "K", "least_direct_gap_eV": 5.63, "least_direct_gap_at": "near k = (0.33, 0.33, 0.04)", "band_gap_with_spin_orbit_eV": 5.41, "least_direct_gap_with_spin_orbit_eV": 5.46}, "ground_state": {"method": "r²SCAN", "program": "dft", "energy_above_hull_meV_per_atom": 30, "band_gap_eV": 4.5, "band_gap_with_spin_orbit_eV": 4.43, "magnetic_order": "none"}, "notes_on_the_results": {"notes": ["The remaining notes are on the crystal's structure and ground state.", "The crystal lies 30 meV per atom above another structure of this formula, a measured one (COD 1530853) in space group Pnma."]}, "run_times": {"this_property": ["HSE06 single point with band energies, 2 runs (10 atoms): 22 s (4×4×4 k-mesh, bands at 5 k-points) and 24 s (3×3×3 k-mesh, bands at 3 k-points) on 16 vCPUs (Intel Xeon).", "HSE06+SOC single point with band energies (10 atoms, 3×3×3 k-mesh, bands at 3 k-points): 2.0 min on 16 vCPUs (Intel Xeon).", "Together these used 44 vCPU-minutes."]}}